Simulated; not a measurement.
{"formula": "La2Co2Ni", "space_group": "C2/m", "property": "altermagnetism and spin splitting", "method": {"name": "r²SCAN", "program": "dft", "known_error": "Its classing of a given order agreed with a second analysis for all 137 antiferromagnets in our tests, so it is as sure as the calculated order and structure."}, "notes": ["These values belong to the calculated collinear order, which may well not be the real one, and another order would have others.", "The remaining notes are on the crystal's structure and ground state.", "r²SCAN puts the magnetic metals Cr, Fe and Co too low in energy beside many of their compounds, so one that has been made can seem unstable, most of all where that element is among its competing phases.", "r²SCAN can give a metal moments that are too large, or that the real one lacks, and can choose the wrong order."], "caution": "The crystal's structure or ground state is in some doubt; see the notes after the results.", "values": {"is_altermagnet": false, "largest_spin_moment_within_a_sphere_μB": 1.6}, "structure": {"cell": {"a": 10.149, "b": 4.728, "c": 9.118, "beta": 116.57}, "sites": [["La", "4i", 0.3069, 0, 0.8987], ["La", "4i", 0.3189, 0, 0.4138], ["Co", "8j", 0.0014, 0.2469, 0.2383], ["Ni", "2a", 0, 0, 0], ["Ni", "2c", 0, 0, 0.5]], "relaxed_in": "r²SCAN", "starting_structure": "a calculated one from the Alexandria database"}, "ground_state": {"method": "r²SCAN", "program": "dft", "energy_above_hull_meV_per_atom": 68, "magnetic_order": "antiferromagnetic"}, "notes_on_the_results": {"notes": ["In the calculated order, spins are parallel out to 4.33 Å, and opposed in all of the Co–Ni1 pairs at 4.71 Å and in none of the Co–Co pairs at 4.73 Å. An element's sites are numbered as they come in the structure. The real crystal's pattern can be another.", "It isn't an altermagnet, since a translation takes one spin's atoms to the other's, which makes the two spins' bands the same at every k-point. None of the orders that were searched is one.", "The remaining notes are on the crystal's structure and ground state.", "The crystal's relaxation began in space group C2/m with 5 atoms in the primitive cell, and didn't keep that symmetry.", "The pattern of the opposed spins is in doubt, since the order that was lowest in rougher runs seems to lack a change of structure by which the ground state gained."]}}